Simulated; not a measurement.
{"formula": "Sc3Ru", "space_group": "Cmcm", "property": "plasma frequency and Fermi velocity", "method": {"name": "r²SCAN", "program": "The DFT code and BoltzTraP2 26.3.1", "known_error": "In our tests on 28 metals, its plasma frequencies missed the measured ones by 13% in the median and were mostly too high, most of all in the magnets Fe and FeSn, at 1.7 and 2.6 times the measured."}, "notes": ["BoltzTraP2 interpolated the bands from 220 irreducible k-points. The sums over the Fermi surface are at 300 K, without spin–orbit coupling. The plasma frequency is Drude's, unscreened. All electrons are taken to have one mean free path λ, which isn't calculated. Correlations that make electrons heavier are left out."], "caution": "The crystal's structure or ground state is in some doubt; see the notes after the results.", "values": {"plasma_frequency_eV": 2.35, "rms_fermi_velocity_1e5_m_per_s": 2.21, "resistivity_times_mean_free_path_1e-16_ohm_m2": 21.1, "lowest_plasma_frequency_eV": 1.85, "highest_plasma_frequency_eV": 2.84, "resistivity_times_mean_free_path_along_best_axis_1e-16_ohm_m2": 14.9, "resistivity_times_mean_free_path_along_worst_axis_1e-16_ohm_m2": 32.6}, "structure": {"cell": {"a": 3.658, "b": 10.912, "c": 8.433}, "sites": [["Sc", "4c", 0, 0.0693, 0.25], ["Sc", "8f", 0, 0.3593, 0.0652], ["Ru", "4c", 0, 0.7404, 0.25]], "relaxed_in": "r²SCAN", "starting_structure": "a calculated one from the Open Quantum Materials Database"}, "ground_state": {"method": "r²SCAN", "program": "dft", "energy_above_hull_meV_per_atom": 26, "magnetic_order": "none"}, "notes_on_the_results": {"notes": ["The plasma frequency is 2.84 eV along a, 2.27 along c and 1.85 along b, with a root mean square of 2.35. On their own k-mesh, these sums have 0.92 states per eV and atom at the Fermi level.", "The resistivity times λ is 14.9 × 10⁻¹⁶ Ω m² along a, 22.5 along c and 32.6 along b, with a harmonic mean of 21.1.", "The remaining notes are on the crystal's structure and ground state.", "Another structure of this formula, one built by analogy with a form of Lu₃Ru, in space group Pnma, lies 14 meV per atom below the crystal."]}, "run_times": {"this_property": ["r²SCAN single point with band energies (8 atoms, 288 k-points, bands at 88 k-points): 19 s on 4 vCPUs (AMD EPYC).", "r²SCAN single point with band energies, 2 runs (8 atoms, 288 k-points): 11 s (bands at 220 k-points) and 15 s (bands at 320 k-points) on 16 vCPUs (AMD EPYC).", "BoltzTraP2, band interpolation and Boltzmann transport, 2 runs (8 atoms, 8 bands): 2 s (88 irreducible k-points) and 3 s (220 irreducible k-points) on 4 vCPUs (AMD EPYC).", "Together these used 8.5 vCPU-minutes."]}}